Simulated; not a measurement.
{"formula": "Sr4P2BrCl", "space_group": "P2/m", "property": "spin–orbit splittings at the band edges", "method": {"name": "r²SCAN with spin–orbit coupling", "program": "dft", "known_error": "In our tests on 11 semiconductors with no atom heavier than tellurium, r²SCAN's split-off energies were typically 5% under the measured ones (in Carrier and Wei, arXiv:cond-mat/0403409), while its gaps are usually too narrow, and its spin splittings have had only one test against measurement (Sakano et al., arXiv:1205.3005)."}, "notes": ["The bands, and so the gap, were made self-consistent with spin–orbit coupling, with no atom moved.", "The crystal has an inversion, which with time reversal keeps every level twofold, so no band's spins are split.", "Coordinates of k are in the reciprocal axes of the conventional cell.", "The remaining notes are on the crystal's structure and ground state.", "The gap in r²SCAN+rVV10 is typically 20 to 30% too narrow, by our tests."], "structure": {"cell": {"a": 7.671, "b": 4.428, "c": 7.616, "beta": 109.62}, "sites": [["Sr", "2m", 0.2639, 0, 0.7856], ["Sr", "2n", 0.2408, 0.5, 0.2162], ["P", "1a", 0, 0, 0], ["P", "1e", 0.5, 0.5, 0], ["Br", "1f", 0, 0.5, 0.5], ["Cl", "1g", 0.5, 0, 0.5]], "relaxed_in": "r²SCAN+rVV10", "starting_structure": "a calculated one, made by putting other elements into a structure from the Materials Project or the Crystallography Open Database and relaxing it with the learned potential PET-OMat"}, "values": {"r²SCAN_gap_without_the_coupling_eV": 1.74, "r²SCAN_gap_with_the_coupling_eV": 1.73, "valence_top_at": "Γ", "conduction_bottom_at": "zone-boundary point k = (0.5, 0.5, −0.5)", "valence_spin_splitting_meV": 0, "valence_spin_splitting_coefficient_α_eV_Å": 0, "conduction_spin_splitting_meV": 0, "conduction_spin_splitting_coefficient_α_eV_Å": 0}, "ground_state": {"method": "r²SCAN+rVV10", "program": "dft", "energy_above_hull_meV_per_atom": 9, "magnetic_order": "none"}, "notes_on_the_results": {"notes": ["Without the coupling, neither edge is a threefold level that lies clear of the other bands, so no split-off energy is given."]}, "run_times": {"this_property": ["r²SCAN single point, 2 runs (8 atoms): 8 s (36 k-points) and 15 s (144 k-points) on 4 vCPUs (Intel Xeon).", "r²SCAN single point with band energies, 3 runs (8 atoms, 36 k-points): from 6 s (bands at 10 k-points) to 13 s (bands at 46 k-points) on 4 vCPUs (Intel Xeon), summing to 30 s.", "r²SCAN+SOC single point with band energies (8 atoms, 36 k-points, with a search for the band edges over many further k-points): 12 s on 16 vCPUs (Intel Xeon).", "Together these used 6.7 vCPU-minutes."]}}